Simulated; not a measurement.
{"formula": "Ba4AgSn3O12", "space_group": "Im-3m", "property": "electric field gradients and quadrupole couplings", "method": {"name": "r²SCAN", "program": "dft", "known_error": "In our tests on 74 crystals, none a known magnet or with a U, 83 quadrupole couplings lay typically 10% from the measured ones, but small ones can be far off, and in four salts with nearly degenerate d orbitals Fe's Mössbauer splittings were mostly 1.6 to 3 times too large."}, "notes": ["The gradients are for atoms at rest. Vzz is the tensor's principal value of largest size. A coupling is the size of eQVzz/h, for the isotope's tabulated quadrupole moment Q (Stone, IAEA, INDC(NDS)-0833, 2021). A site's number counts its element's sites in the structure's order.", "Spin–orbit coupling is left out, which can move the gradients at and beside Sn. In our tests it moved some heavy elements' by next to nothing, and Bi's in Bi₂Se₃ by over half.", "The remaining notes are on the crystal's structure and ground state.", "Without a U, r²SCAN can turn an insulating oxide or halide with moments into a metal.", "r²SCAN can give a metal moments that are too large, or that the real one lacks, and can choose the wrong order."], "caution": "Some of these results are doubtful; see the notes after them.", "structure": {"cell": {"a": 8.275}, "sites": [["Ag", "2a", 0, 0, 0], ["Ba", "8c", 0.25, 0.25, 0.25], ["Sn", "6b", 0, 0.5, 0.5], ["O", "12d", 0.25, 0, 0.5], ["O", "12e", 0.2534, 0, 0]], "relaxed_in": "r²SCAN", "starting_structure": "a calculated one from the Alexandria database"}, "values": {"sites": {"Ag": {"Vzz_1e21_V_per_m2": 11.7, "asymmetry": 0.0}, "Ba": {"Vzz_1e21_V_per_m2": -1.52, "asymmetry": 0.23, "isotope": "137Ba", "quadrupole_coupling_size_MHz": 8.68, "highest_NQR_line_MHz": 4.38}, "Sn": {"Vzz_1e21_V_per_m2": 6.31, "asymmetry": 0.0}, "O1": {"Vzz_1e21_V_per_m2": 11.4, "asymmetry": 0.0, "Vzz_axis": "along ⟨100⟩ (towards a neighbouring Sn)", "isotope": "17O", "quadrupole_coupling_size_MHz": 7.08, "highest_NQR_line_MHz": 2.12}, "O2": {"Vzz_1e21_V_per_m2": 18.9, "asymmetry": 0.0, "Vzz_axis": "along ⟨100⟩ (along its bonds to Ag and Sn)", "isotope": "17O", "quadrupole_coupling_size_MHz": 11.7, "highest_NQR_line_MHz": 3.52}}}, "ground_state": {"method": "r²SCAN", "program": "dft", "energy_above_hull_meV_per_atom": 84, "magnetic_order": "antiferromagnetic"}, "notes_on_the_results": {"notes": ["By Löwdin's projections, O1's p orbital along the axis of Vzz holds 1.50 electrons, and the two across it 1.78 each on average; O2's p orbital along the axis of Vzz holds 1.36 electrons, and the two across it 1.81 each on average. These counts move charge from anions to cations, so they compare only between sites with like neighbours, and to about 0.03 electron. In our tests such counts followed large changes of a gradient, but not always those of about 10%.", "At Ag, Ba and Sn, a coarser mesh of k-points may change the gradient by up to a quarter, or by 0.04 × 10²¹ V/m² where it is small.", "The gradients are those of the magnetic state, whose order, uneven filling of the orbitals or slight distortion can give a site a gradient or an asymmetry that the structure's symmetry forbids. Where it makes a site's atoms differ, the largest is given. Vzz runs from +11.0 to +11.4 at O1 and from +15.5 to +18.9 at O2. An NQR line leaves out the hyperfine field of that order, which would split it.", "The remaining notes are on the crystal's structure and ground state.", "A distortion to a lower symmetry strains the crystal by up to 0.9% and shifts atoms by up to 0.05 Å, which is averaged out in the structure that is given."]}, "run_times": {"this_property": ["r²SCAN single point with electric field gradients, 2 runs (40 atoms, spin-polarised): 31 s (200 k-points) and 33 s (5×5×5 k-mesh) on 16 vCPUs.", "r²SCAN single point (40 atoms, 150 k-points, spin-polarised): 56 s on 16 vCPUs (Intel Xeon).", "Together these used 32 vCPU-minutes."]}}